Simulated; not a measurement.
{"formula": "RbSnS3", "space_group": "P-1", "property": "spin–orbit splittings at the band edges", "method": {"name": "r²SCAN with spin–orbit coupling", "program": "dft", "known_error": "In our tests on 11 semiconductors with no atom heavier than tellurium, r²SCAN's split-off energies were typically 5% under the measured ones (in Carrier and Wei, arXiv:cond-mat/0403409), while its gaps are usually too narrow, and its spin splittings have had only one test against measurement (Sakano et al., arXiv:1205.3005)."}, "notes": ["The bands, and so the gap, were made self-consistent with spin–orbit coupling, with no atom moved.", "The crystal has an inversion, which with time reversal keeps every level twofold, so no band's spins are split.", "Coordinates of k are in the reciprocal axes of the conventional cell.", "The remaining notes are on the crystal's structure and ground state.", "The gap in r²SCAN+rVV10 is typically 20 to 30% too narrow, by our tests."], "values": {"r²SCAN_gap_without_the_coupling_eV": 1.82, "r²SCAN_gap_with_the_coupling_eV": 1.83, "valence_top_at": "zone-boundary point k = (0.5, −0.5, 0)", "conduction_bottom_at": "zone-boundary point k = (0, 0.5, 0)", "valence_spin_splitting_meV": 0, "valence_spin_splitting_coefficient_α_eV_Å": 0, "conduction_spin_splitting_meV": 0, "conduction_spin_splitting_coefficient_α_eV_Å": 0}, "structure": {"cell": {"a": 6.694, "b": 6.616, "c": 7.761, "alpha": 94.58, "beta": 115.9, "gamma": 109.68}, "sites": [["Rb", "2i", 0.2385, 0.1875, 0.3652], ["Sn", "2i", 0.2249, 0.5227, 0.9247], ["S", "2i", 0.1723, 0.6212, 0.6077], ["S", "2i", 0.2358, 0.6933, 0.2195], ["S", "2i", 0.3266, 0.205, 0.9451]], "relaxed_in": "r²SCAN+rVV10", "starting_structure": "a calculated one, made by putting other elements into a structure from the Materials Project or the Crystallography Open Database and relaxing it with the learned potential PET-OMat"}, "ground_state": {"method": "r²SCAN+rVV10", "program": "dft", "energy_above_hull_meV_per_atom": 9, "magnetic_order": "none"}, "notes_on_the_results": {"notes": ["Without the coupling, neither edge is a threefold level that lies clear of the other bands, so no split-off energy is given."]}, "run_times": {"this_property": ["r²SCAN single point (10 atoms, 36 k-points): 11 s on 4 vCPUs (Intel Xeon).", "r²SCAN single point (10 atoms, 150 k-points): 11 s on 16 vCPUs (Intel Xeon).", "r²SCAN single point with band energies (10 atoms, 36 k-points, bands at 156 k-points): 17 s on 16 vCPUs (Intel Xeon).", "r²SCAN single point with band energies, 2 runs (10 atoms, 36 k-points): 14 s (bands at 15 k-points) and 21 s (bands at 46 k-points) on 4 vCPUs (Intel Xeon).", "r²SCAN+SOC single point with band energies (10 atoms, 36 k-points, with a search for the band edges over many further k-points): 12 s on 16 vCPUs (Intel Xeon).", "Together these used 14 vCPU-minutes."]}}